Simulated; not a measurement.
{"material": "Cr(110) on Ta₃N₅(110) (pseudobrookite structure)", "family": "metal films on covalent crystals", "design": {"metal": "Cr(110)", "substrate": "Ta3N5(110)"}, "interface": "Cr(110) on Ta₃N₅(110) (pseudobrookite structure)", "metal_structure": "bcc", "model": "A clean film on a clean face, at 0 K. It is strained to a common cell with at least six of its atoms to a layer, and never to a smaller one or a multiple of that, even where the two lattices match, so it usually meets the face at many different sites. The work of adhesion is the work to part them, or twice the metal's surface energy if that is less. The contact angle follows from it by the Young–Dupré equation.", "method": "r²SCAN+rVV10 with PAW at 450 eV, in our DFT code. The learned potential PET-MAD searched for the face's reconstruction and the film's placing, and DFT relaxed the lowest that it found, with the ceramic's lower half held and the film's outer layers rigid. There is no dipole correction. Each material's crystal and surface energy, and an insulator's band edges, were calculated once beforehand, and aren't among this design's timed runs.", "check_against_measurements": {"summary": "This method failed its check. The work of adhesion was compared with published wetting, mostly read at second hand. Nearly all is of liquid drops, whose works were divided by 0.78, the median ratio of the liquids' measured tensions to the calculated surface energies. On 27 pairs, changes were 0.65 J/m² off, where 0.45 was allowed and predicting none gives 0.61, and the values were 0.7 J/m² too high on average, perhaps because the measured faces were oxidised. Changes of metal on one crystal were 0.44 off, against 0.70, and changes of crystal 0.92, against 0.36. The angle was not scored, and the height and the barrier are unchecked. Only six of the listed crystals were compared, and no film of Sb, Bi or a compound.", "properties": {}}, "warnings": ["To fit the cell, the film is strained by over 7% in one direction, far more than a thick film would hold. The work to part is that strained film's, while the metal's surface energy, which sets the contact angle and caps the work of adhesion, is the unstrained one.", "A barrier below about 1 eV may be no barrier at all, since r²SCAN's Fermi level stops near its own conduction edge, which lies up to 0.8 eV below HSE06's.", "This method makes chromium far too magnetic, with 2.4 to 2.8 μB inside test films and a lattice constant of 2.945 Å in our DFT code, and 2.7 μB and 2.950 Å for the crystal in VASP, against a measured 0.62 μB and 2.884 Å (as quoted by Harris-Lee et al. 2021, arXiv:2103.02532). Held nonmagnetic, in cells of other strains, its surface energy was a quarter higher, and its work to part about 0.1 J/m² higher on three oxides and 1.0 higher on one nitride. So its values needn't be real chromium's.", "The pair was screened for reactions by a potential with no spin, which can miss this metal's."], "work_of_adhesion_J_per_m2": 2.48, "work_to_part_J_per_m2": 2.48, "work_to_part_before_sides_relax_J_per_m2": 3.95, "work_to_part_by_PET_MAD_J_per_m2": 2.71, "given_back_as_sides_relax_J_per_m2": {"film": 0.23, "ceramic": 1.24}, "contact_angle_degrees": 102, "metal_surface_energy_J_per_m2": 3.13, "ceramic_surface_energy_mean_of_both_faces_J_per_m2": 1.48, "first_layer_above_highest_ceramic_atom_angstrom": 1.38, "first_layer_to_nearest_ceramic_atom": {"Cr–N": {"least_angstrom": 1.98, "mean_angstrom": 2.24, "film_atoms": 18, "film_atoms_near_the_least": 14, "near_means_within_angstrom": 0.35}, "Cr–Ta": {"least_angstrom": 2.55, "mean_angstrom": 2.87, "film_atoms": 18, "film_atoms_near_the_least": 10, "near_means_within_angstrom": 0.35}}, "in_the_top_angstrom_of_a_cell_of_the_bare_face": "5 N and 3 Ta", "area_angstrom2": 112.4, "film_principal_strains": [0.0732, -0.051], "angle_as_laid_between_film_shortest_in_plane_bond_and_face_shortest_repeat_degrees": 0.0, "k_mesh": [5, 2, 1], "electron_barrier_with_HSE06_edges_eV": 0.19, "ceramic_HSE06_gap_on_its_mesh_eV": 2.29, "barrier_range_over_the_middle_atoms_eV": 0.19, "barrier_definition": "The bulk's HSE06 conduction edge, lined up on the electrostatic potential at the slab's middle atoms, less the slab's r²SCAN+rVV10 Fermi level. The range is the span of those atoms' line-ups. That span is between single sites of a thin, relaxed slab, and isn't the mean's error. In 173 test designs the innermost atoms alone moved the mean by at most about 0.25 eV.", "bulk_HSE06_and_r2SCAN_edges_seconds_on_16_CPUs": 50, "crystals": ["Ta₃N₅ is indexed in Cmcm, with a = 3.869 Å, b = 10.242 Å, c = 10.269 Å, as DFT relaxed it. It started from the Crystallography Open Database's entry 1005006, which PET-MAD relaxed first."], "structure_relaxed_by_PET_MAD": {"cell_angstrom": [[0.0, 5.474, 0.0], [-20.538, 0.0, 0.0], [0.0, 0.0, 27.909]], "elements": ["N", "N", "N", "N", "N", "N", "Ta", "Ta", "Ta", "Ta", "Ta", "Ta", "N", "N", "N", "N", "N", "N", "N", "N", "Ta", "Ta", "Ta", "Ta", "Ta", "Ta", "N", "N", "N", "N", "N", "N", "N", "N", "N", "N", "N", "N", "Ta", "Ta", "Ta", "Ta", "Ta", "Ta", "N", "N", "N", "N", "N", "N", "N", "N", "Ta", "Ta", "Ta", "Ta", "Ta", "Ta", "N", "N", "N", "N", "N", "N", "N", "N", "N", "N", "N", "N", "Ta", "Ta", "Ta", "Ta", "Ta", "Ta", "N", "N", "N", "N", "N", "N", "N", "N", "Ta", "Ta", "Ta", "Ta", "Ta", "Ta", "N", "N", "N", "N", "N", "N", "Cr", "Cr", "Cr", "Cr", "Cr", "Cr", "Cr", "Cr", "Cr", "Cr", "Cr", "Cr", "Cr", "Cr", "Cr", "Cr", "Cr", "Cr", "Cr", "Cr", "Cr", "Cr", "Cr", "Cr", "Cr", "Cr", "Cr", "Cr", "Cr", "Cr", "Cr", "Cr", "Cr", "Cr", "Cr", "Cr", "Cr", "Cr", "Cr", "Cr", "Cr", "Cr", "Cr", "Cr", "Cr", "Cr", "Cr", "Cr", "Cr", "Cr", "Cr", "Cr", "Cr", "Cr", "Cr", "Cr", "Cr", "Cr", "Cr", "Cr", "Cr", "Cr", "Cr", "Cr", "Cr", "Cr", "Cr", "Cr", "Cr", "Cr", "Cr", "Cr"], "positions_angstrom": [[-0.776, 0.036, 5.5], [-11.045, 0.036, 5.5], [-4.36, 0.037, 5.501], [-14.629, 0.037, 5.501], [-7.702, 4.826, 5.829], [-17.972, 4.826, 5.829], [-2.567, 4.678, 6.057], [-12.836, 4.678, 6.057], [-5.754, 4.143, 6.212], [-16.023, 4.143, 6.212], [-9.651, 4.142, 6.213], [-19.92, 4.142, 6.213], [-1.256, 3.118, 6.431], [-11.525, 3.118, 6.431], [-3.881, 3.115, 6.414], [-14.15, 3.115, 6.414], [-9.062, 2.206, 6.679], [-19.332, 2.206, 6.679], [-6.342, 2.207, 6.684], [-16.611, 2.207, 6.684], [-4.527, 1.451, 7.017], [-14.796, 1.451, 7.017], [-0.609, 1.45, 7.02], [-10.878, 1.45, 7.02], [-7.702, 0.859, 7.236], [-17.971, 0.859, 7.236], [-2.568, 0.352, 7.558], [-12.837, 0.352, 7.558], [-9.551, 5.156, 7.774], [-19.82, 5.156, 7.774], [-5.855, 5.155, 7.775], [-16.124, 5.155, 7.775], [-0.764, 1.585, 9.109], [-11.033, 1.585, 9.109], [-4.371, 1.586, 9.109], [-14.64, 1.586, 9.109], [-7.702, 0.893, 9.326], [-17.972, 0.893, 9.326], [-2.568, 0.529, 9.588], [-12.837, 0.529, 9.588], [-5.751, 5.379, 9.769], [-16.02, 5.379, 9.769], [-9.652, 5.379, 9.769], [-19.921, 5.379, 9.769], [-1.223, 4.551, 10.082], [-11.492, 4.551, 10.082], [-3.912, 4.551, 10.082], [-14.181, 4.551, 10.082], [-9.052, 3.655, 10.437], [-19.331, 3.632, 10.418], [-6.362, 3.672, 10.424], [-16.631, 3.653, 10.441], [-4.498, 2.797, 10.679], [-14.783, 2.817, 10.666], [-0.642, 2.808, 10.656], [-10.904, 2.798, 10.681], [-7.7, 2.198, 10.858], [-17.983, 2.172, 10.901], [-2.581, 1.861, 11.151], [-12.825, 1.887, 11.111], [-9.489, 1.151, 11.385], [-19.757, 1.098, 11.409], [-5.876, 1.21, 11.329], [-16.192, 1.153, 11.356], [-0.734, 2.942, 12.745], [-11.023, 2.957, 12.843], [-4.394, 2.891, 12.802], [-14.647, 2.952, 12.758], [-7.71, 2.244, 12.984], [-18.014, 2.216, 13.018], [-2.576, 1.92, 13.255], [-12.883, 1.833, 13.179], [-5.827, 1.44, 13.334], [-15.975, 1.363, 13.35], [-9.679, 1.448, 13.41], [-19.957, 1.396, 13.399], [-1.262, 0.4, 13.4], [-11.452, 0.409, 13.433], [-3.952, 0.721, 14.317], [-14.174, 0.366, 13.466], [-9.088, 5.275, 14.654], [-19.398, 5.302, 14.619], [-6.253, 4.983, 13.401], [-16.633, 5.105, 14.101], [-4.517, 4.322, 14.313], [-14.791, 4.193, 14.352], [-0.684, 4.219, 14.237], [-10.885, 4.284, 14.335], [-7.588, 3.902, 14.262], [-17.998, 3.719, 14.412], [-2.464, 3.293, 14.806], [-13.05, 2.826, 15.043], [-9.499, 2.495, 15.199], [-19.947, 2.684, 15.14], [-6.222, 2.647, 15.153], [-16.19, 2.426, 15.112], [-7.971, 5.161, 16.577], [-5.6, 6.903, 16.493], [-10.219, 8.813, 16.738], [-14.726, 5.216, 16.745], [-12.462, 6.982, 16.445], [-16.964, 8.778, 16.661], [-21.748, 5.291, 16.752], [-19.38, 6.787, 16.381], [-23.883, 8.844, 16.578], [-7.915, 7.902, 16.489], [-5.739, 4.109, 16.526], [-10.05, 6.168, 16.392], [-14.677, 7.912, 16.456], [-12.477, 4.162, 16.433], [-16.718, 6.039, 16.174], [-21.649, 7.988, 16.356], [-19.442, 4.284, 16.466], [-23.97, 6.019, 16.426], [-9.059, 6.951, 18.43], [-6.806, 8.76, 18.457], [-11.318, 5.173, 18.412], [-15.899, 6.964, 18.436], [-13.608, 8.769, 18.445], [-18.164, 5.132, 18.369], [-22.79, 7.009, 18.405], [-20.485, 8.77, 18.399], [-25.032, 5.13, 18.42], [-6.758, 6.055, 18.372], [-25.045, 7.844, 18.392], [-9.043, 4.25, 18.438], [-13.558, 6.1, 18.41], [-11.351, 7.853, 18.403], [-15.886, 4.228, 18.455], [-20.462, 6.093, 18.367], [-18.191, 7.816, 18.336], [-22.764, 4.226, 18.414], [-7.916, 5.135, 20.327], [-5.634, 6.96, 20.327], [-10.198, 8.784, 20.327], [-14.762, 5.135, 20.327], [-12.48, 6.96, 20.327], [-17.044, 8.784, 20.327], [-21.608, 5.135, 20.327], [-19.326, 6.96, 20.327], [-23.89, 8.784, 20.327], [-7.916, 7.872, 20.327], [-5.634, 4.223, 20.327], [-10.198, 6.047, 20.327], [-14.762, 7.872, 20.327], [-12.48, 4.223, 20.327], [-17.044, 6.047, 20.327], [-21.608, 7.872, 20.327], [-19.326, 4.223, 20.327], [-23.89, 6.047, 20.327], [-9.057, 6.96, 22.409], [-6.775, 8.784, 22.409], [-11.339, 5.135, 22.409], [-15.903, 6.96, 22.409], [-13.621, 8.784, 22.409], [-18.186, 5.135, 22.409], [-22.75, 6.96, 22.409], [-20.468, 8.784, 22.409], [-25.032, 5.135, 22.409], [-6.775, 6.047, 22.409], [-25.032, 7.872, 22.409], [-9.057, 4.223, 22.409], [-13.621, 6.047, 22.409], [-11.339, 7.872, 22.409], [-15.903, 4.223, 22.409], [-20.468, 6.047, 22.409], [-18.185, 7.872, 22.409], [-22.75, 4.223, 22.409]]}, "structure_relaxed_by_DFT": {"cell_angstrom": [[0.0, 5.474, 0.0], [-20.538, 0.0, 0.0], [0.0, 0.0, 27.909]], "elements": ["N", "N", "N", "N", "N", "N", "Ta", "Ta", "Ta", "Ta", "Ta", "Ta", "N", "N", "N", "N", "N", "N", "N", "N", "Ta", "Ta", "Ta", "Ta", "Ta", "Ta", "N", "N", "N", "N", "N", "N", "N", "N", "N", "N", "N", "N", "Ta", "Ta", "Ta", "Ta", "Ta", "Ta", "N", "N", "N", "N", "N", "N", "N", "N", "Ta", "Ta", "Ta", "Ta", "Ta", "Ta", "N", "N", "N", "N", "N", "N", "N", "N", "N", "N", "N", "N", "Ta", "Ta", "Ta", "Ta", "Ta", "Ta", "N", "N", "N", "N", "N", "N", "N", "N", "Ta", "Ta", "Ta", "Ta", "Ta", "Ta", "N", "N", "N", "N", "N", "N", "Cr", "Cr", "Cr", "Cr", "Cr", "Cr", "Cr", "Cr", "Cr", "Cr", "Cr", "Cr", "Cr", "Cr", "Cr", "Cr", "Cr", "Cr", "Cr", "Cr", "Cr", "Cr", "Cr", "Cr", "Cr", "Cr", "Cr", "Cr", "Cr", "Cr", "Cr", "Cr", "Cr", "Cr", "Cr", "Cr", "Cr", "Cr", "Cr", "Cr", "Cr", "Cr", "Cr", "Cr", "Cr", "Cr", "Cr", "Cr", "Cr", "Cr", "Cr", "Cr", "Cr", "Cr", "Cr", "Cr", "Cr", "Cr", "Cr", "Cr", "Cr", "Cr", "Cr", "Cr", "Cr", "Cr", "Cr", "Cr", "Cr", "Cr", "Cr", "Cr"], "positions_angstrom": [[-0.776, 0.036, 5.5], [-11.045, 0.036, 5.5], [-4.36, 0.037, 5.501], [-14.629, 0.037, 5.501], [-7.702, 4.826, 5.829], [-17.972, 4.826, 5.829], [-2.567, 4.678, 6.057], [-12.836, 4.678, 6.057], [-5.754, 4.143, 6.212], [-16.023, 4.143, 6.212], [-9.651, 4.142, 6.213], [-19.92, 4.142, 6.213], [-1.256, 3.118, 6.431], [-11.525, 3.118, 6.431], [-3.881, 3.115, 6.414], [-14.15, 3.115, 6.414], [-9.062, 2.206, 6.679], [-19.332, 2.206, 6.679], [-6.342, 2.207, 6.684], [-16.611, 2.207, 6.684], [-4.527, 1.451, 7.017], [-14.796, 1.451, 7.017], [-0.609, 1.45, 7.02], [-10.878, 1.45, 7.02], [-7.702, 0.859, 7.236], [-17.971, 0.859, 7.236], [-2.568, 0.352, 7.558], [-12.837, 0.352, 7.558], [-9.551, 5.156, 7.774], [-19.82, 5.156, 7.774], [-5.855, 5.155, 7.775], [-16.124, 5.155, 7.775], [-0.764, 1.585, 9.109], [-11.033, 1.585, 9.109], [-4.371, 1.586, 9.109], [-14.64, 1.586, 9.109], [-7.702, 0.893, 9.326], [-17.972, 0.893, 9.326], [-2.568, 0.529, 9.588], [-12.837, 0.529, 9.588], [-5.751, 5.379, 9.769], [-16.02, 5.379, 9.769], [-9.652, 5.379, 9.769], [-19.921, 5.379, 9.769], [-1.223, 4.551, 10.082], [-11.492, 4.551, 10.082], [-3.912, 4.551, 10.082], [-14.181, 4.551, 10.082], [-9.046, 3.638, 10.379], [-19.319, 3.637, 10.404], [-6.364, 3.659, 10.388], [-16.633, 3.651, 10.41], [-4.519, 2.806, 10.692], [-14.791, 2.816, 10.691], [-0.621, 2.811, 10.678], [-10.883, 2.814, 10.679], [-7.696, 2.209, 10.871], [-17.981, 2.192, 10.908], [-2.576, 1.86, 11.129], [-12.826, 1.892, 11.095], [-9.483, 1.11, 11.381], [-19.777, 1.119, 11.375], [-5.888, 1.193, 11.331], [-16.166, 1.152, 11.352], [-0.724, 2.936, 12.731], [-10.938, 2.961, 12.739], [-4.407, 2.905, 12.77], [-14.658, 2.985, 12.764], [-7.713, 2.295, 12.962], [-18.0, 2.206, 12.984], [-2.598, 1.908, 13.22], [-12.82, 1.945, 13.166], [-5.8, 1.454, 13.359], [-16.0, 1.426, 13.368], [-9.614, 1.423, 13.412], [-19.933, 1.384, 13.415], [-1.261, 0.417, 13.416], [-11.463, 0.474, 13.613], [-3.94, 0.677, 14.211], [-14.138, 0.461, 13.566], [-9.098, 5.269, 14.629], [-19.431, 5.244, 14.56], [-6.304, 5.009, 13.425], [-16.615, 5.142, 14.135], [-4.597, 4.303, 14.281], [-14.732, 4.292, 14.301], [-0.746, 4.23, 14.202], [-10.924, 4.226, 14.268], [-7.624, 3.896, 14.261], [-17.993, 3.712, 14.382], [-2.494, 3.252, 14.787], [-12.77, 3.146, 14.823], [-9.533, 2.526, 15.178], [-19.899, 2.668, 15.09], [-6.17, 2.661, 15.124], [-16.254, 2.452, 15.139], [-8.017, 5.169, 16.692], [-5.663, 6.854, 16.596], [-10.264, 8.88, 16.791], [-14.797, 5.147, 16.854], [-12.521, 6.978, 16.479], [-17.092, 8.801, 16.731], [-21.741, 5.218, 16.798], [-19.294, 6.837, 16.484], [-23.929, 8.835, 16.631], [-7.968, 7.902, 16.56], [-5.789, 4.088, 16.575], [-10.125, 6.214, 16.349], [-14.837, 7.869, 16.634], [-12.626, 4.2, 16.513], [-16.842, 6.049, 16.104], [-21.69, 7.876, 16.412], [-19.533, 4.195, 16.492], [-23.982, 6.006, 16.395], [-9.105, 6.992, 18.671], [-6.826, 8.781, 18.69], [-11.388, 5.187, 18.639], [-15.956, 6.986, 18.689], [-13.645, 8.79, 18.697], [-18.232, 5.143, 18.606], [-22.82, 7.002, 18.654], [-20.518, 8.77, 18.648], [-25.087, 5.127, 18.65], [-6.819, 6.056, 18.662], [-25.089, 7.868, 18.654], [-9.106, 4.25, 18.703], [-13.641, 6.087, 18.697], [-11.387, 7.877, 18.652], [-15.963, 4.234, 18.732], [-20.502, 6.082, 18.645], [-18.243, 7.875, 18.633], [-22.818, 4.225, 18.692], [-7.964, 5.151, 20.748], [-5.682, 6.976, 20.748], [-10.246, 8.801, 20.748], [-14.81, 5.151, 20.748], [-12.528, 6.976, 20.748], [-17.092, 8.801, 20.748], [-21.656, 5.151, 20.748], [-19.374, 6.976, 20.748], [-23.938, 8.801, 20.748], [-7.964, 7.889, 20.748], [-5.682, 4.239, 20.748], [-10.246, 6.064, 20.748], [-14.81, 7.889, 20.748], [-12.528, 4.239, 20.748], [-17.092, 6.064, 20.748], [-21.656, 7.889, 20.748], [-19.374, 4.239, 20.748], [-23.938, 6.064, 20.748], [-9.105, 6.976, 22.83], [-6.823, 8.801, 22.83], [-11.387, 5.151, 22.83], [-15.951, 6.976, 22.83], [-13.669, 8.801, 22.83], [-18.233, 5.151, 22.83], [-22.797, 6.976, 22.83], [-20.515, 8.801, 22.83], [-25.079, 5.151, 22.83], [-6.823, 6.064, 22.83], [-25.079, 7.889, 22.83], [-9.105, 4.239, 22.83], [-13.669, 6.064, 22.83], [-11.387, 7.889, 22.83], [-15.951, 4.239, 22.83], [-20.515, 6.064, 22.83], [-18.233, 7.889, 22.83], [-22.797, 4.239, 22.83]]}, "run_times": ["search of a film's placings with PET-MAD (168 atoms): 152 s on 16 vCPUs (Intel Xeon).", "r²SCAN+rVV10 relaxation of a slab in our DFT code (168 atoms): 2,702 s on 60 vCPUs (Intel Xeon).", "r²SCAN+rVV10 relaxation of a slab in our DFT code, 6 runs (72 to 96 atoms): 150 to 1,535 s each on 16 vCPUs (AMD EPYC, Intel Xeon).", "r²SCAN+rVV10 levels of a slab in our DFT code (168 atoms): 307 s on 60 vCPUs (AMD EPYC)."]}